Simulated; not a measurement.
{"formula": "CuV6O15", "space_group": "P-1", "property": "surface energy and work function", "of": {"face": "(0 0 1)", "terminations": ["Cu, with 2 O at 0.93 Å beneath it as cut", "2 V, with O at 0.11 Å, O at 0.23 Å, O at 0.43 Å, O at 0.54 Å, O at 1.26 Å, O at 1.38 Å, O at 1.57 Å, O at 1.69 Å, 2 V at 1.80 Å, Cu at 2.16 Å, 2 O at 3.09 Å, 2 O at 3.58 Å, 2 O at 3.75 Å, 2 V at 4.55 Å and V2O2 at 4.86 Å beneath it as cut"]}, "method": {"name": "r²SCAN on a slab", "program": "dft", "known_error": "In our r²SCAN tests on four faces of Fe and Ni, work functions were 0.25 to 1.0 eV too low, and Fe's mean surface energy matched measurement; other magnets' are untested."}, "notes": ["The slab was started in the crystal's magnetic order, and no other was tried at the face.", "The surface stress is rough: in our test on one face of a metal, it went from 0.8 to 1.9 N/m with the mesh and the thickness.", "The cut breaks 3.7 Cu–O (1.87 to 2.10 Å) and 3.7 V–O (1.79 Å) bonds per nm², for the two new faces together.", "The slab's two sides differ, so its energy and stress are their means, and any pair of numbers is in the order of the terminations.", "The slab's atoms weren't shaken in DFT, so any distortion that orders the orbitals at the face may have been missed. In our tests with a U on six faces whose ions have a choice of orbitals, shaking lowered two surface energies, by 12 and 23%.", "The slab is bare and stoichiometric. A learned potential (PET-OMat) chose its cut and starting positions, from which r²SCAN relaxed it, with its middle held. A reconstruction may have been missed, and no other thickness was tried.", "The remaining notes are on the crystal's structure and ground state.", "r²SCAN binds monovalent Cu in oxides too weakly against divalent Cu and the metal, by about 0.1 eV for each Cu atom in our test against measurement. So it makes Cu₂O unstable against CuO and Cu, though the real one is stable.", "Without a U, r²SCAN can turn an insulating oxide or halide with moments into a metal.", "r²SCAN can give a metal moments that are too large, or that the real one lacks, and can choose the wrong order."], "caution": "Some of these results are doubtful; see the notes after them.", "values": {"mean_surface_energy_J_per_m2": 0.78, "work_function_eV": [6.31, 4.21], "mean_tensile_surface_stress_averaged_over_directions_N_per_m": 0.2, "outer_atoms_move_out_from_slab_middle_A": [{"Cu": -0.65}, {"V": -0.15}]}, "structure": {"cell": {"a": 7.193, "b": 7.718, "c": 10.051, "alpha": 105.76, "beta": 90.57, "gamma": 103.09}, "sites": [["Cu", "2i", 0.192, 0.033, 0.369], ["V", "2i", 0.0599, 0.2234, 0.1219], ["V", "2i", 0.138, 0.5853, 0.4079], ["V", "2i", 0.1687, 0.665, 0.0912], ["V", "2i", 0.3298, 0.324, 0.9005], ["V", "2i", 0.3566, 0.433, 0.5947], ["V", "2i", 0.4437, 0.7759, 0.8786], ["O", "1a", 0, 0, 0], ["O", "1d", 0.5, 0, 0], ["O", "2i", 0.0698, 0.1881, 0.2734], ["O", "2i", 0.0953, 0.3783, 0.9521], ["O", "2i", 0.1244, 0.5058, 0.5816], ["O", "2i", 0.1323, 0.5227, 0.2229], ["O", "2i", 0.1685, 0.8061, 0.4508], ["O", "2i", 0.1815, 0.7336, 0.9133], ["O", "2i", 0.2137, 0.8677, 0.2011], ["O", "2i", 0.2735, 0.1281, 0.7923], ["O", "2i", 0.283, 0.2109, 0.5373], ["O", "2i", 0.3165, 0.2645, 0.0804], ["O", "2i", 0.3709, 0.4801, 0.779], ["O", "2i", 0.3787, 0.5287, 0.4308], ["O", "2i", 0.4093, 0.6304, 0.0527], ["O", "2i", 0.4617, 0.8031, 0.7273]], "relaxed_in": "r²SCAN", "starting_structure": "a calculated one from the Alexandria database", "slab": {"atoms": 88, "thickness_A": 19.3, "surface_cell": {"a": 7.19, "b": 7.72, "gamma": 103.1}}}, "ground_state": {"method": "r²SCAN", "program": "dft", "energy_above_hull_meV_per_atom": 6, "magnetic_order": "ferrimagnetic", "kind_of_order_is_decided_in_this_method": false}, "notes_on_the_results": {"notes": ["Relaxing moves Cu atoms by up to 1.1 Å, so the values are of a face that has rearranged, and may no longer end as it was cut.", "In r²SCAN+U (U = 1 eV on V) the crystal has a gap of 0.22 eV. Here it's relaxed and cut without the U, which our slabs keep only for closed shells, or for magnets with a clear gap. The slab's d or f electrons may still have settled in other orbitals than the crystal's, which isn't checked directly.", "Another cut of this face gives 0.77 J/m², as the mean of its two sides.", "The remaining notes are on the crystal's structure and ground state.", "The crystal's relaxation began in space group P1 with 44 atoms in the primitive cell, and ended within 0.03 Å of the higher symmetry of space group P-1.", "The magnetic order is undecided, since the lowest states are too close to rank with confidence.", "The ground state's Fermi level lies about 0.5 eV above a gap of about 0.7 eV, with 6 electrons between them for every 44 atoms."]}, "run_times": {"this_property": ["The learned potential PET-OMat, first guess at the structure, which DFT may not use (44 atoms): 27 s on 4 vCPUs (AMD EPYC).", "The learned potential PET-OMat, screening and relaxations of candidate slabs, 4 runs: from 2.9 min (at most 96 atoms, 1 face) to 11 min (at most 164 atoms, 5 faces) on 16 vCPUs (AMD EPYC), summing to 29 min.", "r²SCAN relaxation in a fixed cell (132 atoms, 18 k-points, spin-polarised, cell with vacuum, 9 steps): 15 min on 32 vCPUs (AMD EPYC).", "r²SCAN relaxation in a fixed cell, 4 runs (88 atoms, spin-polarised, cell with vacuum): from 13 min (24 k-points, 8 steps) to 24 min (30 k-points, 16 steps) on 16 vCPUs (AMD EPYC), summing to 63 min.", "r²SCAN single point (132 atoms, 32 k-points, spin-polarised, cell with vacuum): 9.4 min on 32 vCPUs (AMD EPYC).", "r²SCAN single point, 7 runs (spin-polarised): from 7.7 min (44 atoms, 392 k-points) to 17 min (88 atoms, 48 k-points, cell with vacuum) on 16 vCPUs, summing to 78 min.", "Together these used 58 vCPU-hours.", "These runs were for 5 cuts of its faces together."]}}